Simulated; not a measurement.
{"series": "A molecule breaks one of a surface atom's bonds (the etchant: Br₂; the proton's relay: none; the surface: Si(110), with one H on each top Si atom; the site: 1; the bond: to *Si (a back bond); the atom's bonds to the solid: 3)", "what_changes": "the atom's end groups", "about": "These values are gathered from the members' own records, and the series may have further members that aren't given here. A pair of members is compared in the methods that have both. The methods disagree on it if two put it in opposite orders, each by more than any stated margin, and it's otherwise too close to tell if one is within that margin. Signs are counted likewise. A percentage is null where the mean size is within the margin. Agreement between methods doesn't show that they're right.", "quantities": [{"quantity": "the reaction energy, in eV", "methods_and_checks": ["Plane-wave PAW DFT on slabs in VASP 6.6.1, with no zero-point terms. A learned potential proposed the structures, r²SCAN+rVV10 converged them, and any other method is a single point on those. Where 17 saddles from the same search were set against experiments, mostly for small molecules on silicon and metals, r²SCAN+rVV10's energy from the gas was off by 0.38 eV on average (70% of their mean size), and too low in 16. Against seven measured activation energies of eliminations from silanes, halodisilanes and germanes in the gas, r²SCAN+rVV10 with zero-point terms was off by 0.18 eV on average (8%), and missed our mark on the changes between like reactions (0.28 eV off, or about 100% of their mean size). On those molecules ωB97M-V (7%) and CCSD(T) (5%) met our marks. The highest step of one atom's removal didn't predict the measured activation energies of eight whole etches of Si and SiO₂, and missed our mark. Three of those, all by halogens or their atoms, had a stage for which no path to a stable product was found, and the other five were off by 0.8 eV on average (about 80%). These checks, and any counts of repeated searches, are from calculations in our DFT code, another code. The quickest 26 of 28 steps that were searched afresh in both codes had the same sort of outcome, though in one a search found only a part of the path. Their r²SCAN+rVV10 barriers and other energies differed by a mean 0.018 eV (under 2%), and by at most 0.05 eV but for two reaction energies (0.13 and 0.28 eV), whose searches probably found different products. The other 2 weren't compared. RPBE has no dispersion term, so can put a state that dispersion binds, as it does a large adsorbed molecule, far too high. The methods' agreement is therefore also counted without it."], "members": [{"member": "Br", "note": "Its own record lists a doubt.", "r²SCAN+rVV10": -1.34, "HSE06-D3(BJ)": -1.37, "rev-vdW-DF2": -1.29, "RPBE": -0.51}, {"member": "H", "note": "Its own record lists a doubt. A search for the etchant's first reaction there has a record of its own.", "r²SCAN+rVV10": -1.57, "HSE06-D3(BJ)": -1.65, "rev-vdW-DF2": -1.49, "RPBE": -0.65}], "agreement": {"margin": 0.03, "all methods but RPBE": {"on_each_member's_sign": {"agree": 2, "disagree": 0}, "on_each_pair's_order": {"agree": 1, "disagree": 0}}, "all methods": {"on_each_member's_sign": {"agree": 2, "disagree": 0}, "on_each_pair's_order": {"agree": 1, "disagree": 0}}, "HSE06-D3(BJ) against r²SCAN+rVV10": {"on_each_member's_sign": {"agree": 2, "disagree": 0}, "on_each_pair's_order": {"agree": 1, "disagree": 0}, "mean_difference": -0.055, "mean_absolute_difference_as_percent_of_the_mean_size": 3.8, "mean_absolute_difference_in_changes_between_members_as_percent_of_their_mean_size": 21.7}, "rev-vdW-DF2 against r²SCAN+rVV10": {"on_each_member's_sign": {"agree": 2, "disagree": 0}, "on_each_pair's_order": {"agree": 1, "disagree": 0}, "mean_difference": 0.065, "mean_absolute_difference_as_percent_of_the_mean_size": 4.5, "mean_absolute_difference_in_changes_between_members_as_percent_of_their_mean_size": 13.0}, "RPBE against r²SCAN+rVV10": {"on_each_member's_sign": {"agree": 2, "disagree": 0}, "on_each_pair's_order": {"agree": 1, "disagree": 0}, "mean_difference": 0.875, "mean_absolute_difference_as_percent_of_the_mean_size": 60.1, "mean_absolute_difference_in_changes_between_members_as_percent_of_their_mean_size": 39.1}}}]}